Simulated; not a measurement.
{"formula": "Ni2Rh3Pt8", "space_group": "P-1", "property": "electric field gradients and quadrupole couplings", "method": {"name": "r²SCAN", "program": "our DFT code", "known_error": "These runs use our DFT code's usual PAW data, as the ground state did."}, "notes": ["The gradients are for atoms at rest. Vzz is the tensor's principal value of largest size. A coupling is the size of eQVzz/h, for the isotope's tabulated quadrupole moment Q (Stone, IAEA, INDC(NDS)-0833, 2021). A site's number counts its element's sites in the structure's order.", "Spin–orbit coupling is left out, which can move the gradients at and beside Pt. In our tests it moved some heavy elements' by next to nothing, and Bi's in Bi₂Se₃ by over half.", "The gradients are those of the magnetic state, whose order, uneven filling of the orbitals or slight distortion can give a site a gradient or an asymmetry that the structure's symmetry forbids. Where it makes a site's atoms differ, the largest is given. An NQR line leaves out the hyperfine field of that order, which would split it.", "The remaining notes are on the crystal's structure and ground state.", "The magnetic orders were compared without spin–orbit coupling, which is strong on Rh, and can change which is lowest.", "r²SCAN can give a metal moments that are too large, or that the real one lacks, and can choose the wrong order."], "caution": "Some of these results are doubtful; see the notes after them.", "values": {"sites": {"Ni": {"Vzz_1e21_V_per_m2": 2.76, "asymmetry": 0.68, "isotope": "61Ni", "quadrupole_coupling_size_MHz": 10.8, "highest_NQR_line_MHz": 5.8}, "Rh1": {"Vzz_1e21_V_per_m2": -1.4, "asymmetry": 0.5}, "Rh2": {"Vzz_1e21_V_per_m2": -1.09, "asymmetry": 0.91}, "Pt1": {"Vzz_1e21_V_per_m2": 1.86, "asymmetry": 0.86, "Vzz_axis": "at 29° to its shortest bond (to Rh)"}, "Pt2": {"Vzz_1e21_V_per_m2": -2.71, "asymmetry": 0.95, "Vzz_axis": "at 28° to its shortest bond (to Pt)"}, "Pt3": {"Vzz_1e21_V_per_m2": -0.65, "asymmetry": 0.92, "Vzz_axis": "at 83° to its shortest bond (to Pt)"}, "Pt4": {"Vzz_1e21_V_per_m2": 1.96, "asymmetry": 0.79, "Vzz_axis": "at 48° to its shortest bond (to Ni)"}}}, "structure": {"cell": {"a": 4.725, "b": 6.114, "c": 7.216, "alpha": 94.73, "beta": 109, "gamma": 104.94}, "sites": [["Ni", "2i", 0.3861, 0.7697, 0.924], ["Rh", "1a", 0, 0, 0], ["Rh", "2i", 0.309, 0.6143, 0.5417], ["Pt", "2i", 0.0726, 0.158, 0.3818], ["Pt", "2i", 0.1571, 0.309, 0.773], ["Pt", "2i", 0.2327, 0.4595, 0.1523], ["Pt", "2i", 0.4577, 0.9281, 0.2962]], "relaxed_in": "r²SCAN", "starting_structure": "a calculated one from the Alexandria database"}, "ground_state": {"method": "r²SCAN", "program": "our DFT code", "energy_above_hull_meV_per_atom": 29, "magnetic_order": "ferromagnetic"}, "notes_on_the_results": {"notes": ["At Pt3, a coarser mesh of k-points changes the gradient by 10%.", "By Löwdin's projections in our DFT code, Pt1's d orbitals hold 8.92 electrons, and dxy + dx²−y² − (dxz + dyz)/2 − dz² is 0.00, with z along the axis of Vzz; Pt2's d orbitals hold 8.93 electrons, and dxy + dx²−y² − (dxz + dyz)/2 − dz² is +0.01, with z along the axis of Vzz; Pt4's d orbitals hold 8.95 electrons, and dxy + dx²−y² − (dxz + dyz)/2 − dz² is −0.03, with z along the axis of Vzz. These counts move charge from anions to cations, so they compare only between sites with like neighbours, and to about 0.03 electron. A positive imbalance makes Vzz more positive, but uneven p orbitals, which aren't counted, often outweigh it.", "The gradient at Pt1, Pt2, Pt3 and Pt4 is what is left of large parts that cancel.", "The gradient at Ni is less sure than the known error says. In our repeats of gradients over 0.3 × 10²¹ V/m² that passed our other checks, our DFT code's and VASP's sizes differed by over a quarter at 17 of 48 sites of Ni, against 4% of the sites of most other elements.", "At Ni, Rh1 and Rh2, a coarser mesh of k-points may change the gradient by up to a quarter, or by 0.04 × 10²¹ V/m² where it is small.", "We haven't compared a gradient at Pt1, Pt2, Pt3 and Pt4 with measurement, so the known error doesn't cover it.", "Where the asymmetry is near 1, Vzz's sign and axis say little."]}, "run_times": {"this_property": ["Our DFT code, r²SCAN single point with electric field gradients (13 atoms, 1,120 k-points, spin-polarised): 9.1 min on 16 vCPUs (Intel Xeon).", "Our DFT code, r²SCAN single point with electric field gradients on a coarser k-mesh as a check (13 atoms, 528 k-points, spin-polarised): 92 s on 16 vCPUs (Intel Xeon).", "Our DFT code, r²SCAN single point (13 atoms, 528 k-points, spin-polarised): 4.5 min on 16 vCPUs (Intel Xeon).", "Together these used 4.0 vCPU-hours."]}}